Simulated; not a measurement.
{"step": "cyclo[CH(SiCl2)CHCHCHCH]* → (Cp)* + SiCl2*", "abbreviations": {"Cp": "cyclopentadienyl, C5H5"}, "face": "IrSi(011)", "about": "Part of a network of reactions for the thermal atomic layer deposition of IrSi on itself. The slab was cut from the crystal at rev-vdW-DF2's lattice (a = 5.556, b = 3.295, c = 6.265 Å), and is 7.4 Å thick, with its lowest 50% of atoms held and Si outermost. In rev-vdW-DF2 it had the lowest surface energy, by only 1 to 3%, of 38 endings of 9 low-index faces that aren't polar, each in its smallest cell, at chemical potentials midway between those of the film's equilibria with its two neighbouring solids. In rev-vdW-DF2's tests of this slab with Cl, CO and an adatom, a finer k-mesh than the energies' moved an energy of adsorption by up to 0.03 eV (1.6%), and more held layers by 0.07 eV (4.1%), where the percentages are of those energies' mean size.", "method": "Plane-wave PAW DFT in our DFT code. rev-vdW-DF2 made the structures and vibrations, from starts that learned potentials proposed, and r²SCAN+rVV10, optB88-vdW and RPBE are single points on those structures. optB88-vdW is close kin to rev-vdW-DF2, so their agreement shows little, and RPBE has no dispersion, so it binds large fragments too weakly. A star marks what is adsorbed. Each fragment is alone in its cell on a clean face, where a film that grows is crowded and rough. Energies are electronic, with no zero-point energy unless they say so. The slab is Ir48Si48, with its lowest 48 atoms held, in a cell of 1.57 nm² by 25 Å, with a dipole correction. Its k-mesh is 2×2 shifted for structures and 2×2 shifted for energies, which are extrapolated from a Gaussian smearing of 0.2 eV. Each energy had a search for lower electronic states. rev-vdW-DF2's also tested for a magnet, and the other methods have spin only where it found one. Wavenumbers are with the slab held still, so by the reduced mass the stretch of a bond to one of its atoms is too low, by up to about half where that atom is much the lighter. Reactants and products are each at their lowest found, and apart, from runs that aren't among those timed here. Atoms count as bonded within 1.22 times the sum of their covalent radii plus 0.1 Å, and hollows of different stacking aren't told apart.", "search": "The learned potential PET-MAD began 18 scans and 40 guesses with the bonds half made, and refined the lowest, which it also tried at 24 other places. Another learned potential climbed from 32 copies of the lowest tops. DFT tried 4 of the lowest paths, and a lower one may exist. Moves between sites and conformers are taken to be faster than the step. One calculator jumped between all these structures, which is the likely cause of any warning on its trajectory's energy.", "known_errors": ["Against 15 barriers of small molecules on Ru, Rh, Ir and NiAl, derived from measurements (three are those of functionals that match molecular beams, one of them RPBE), the mean absolute error was 0.41 eV (46% of the mean size) in rev-vdW-DF2, 0.50 (55%) in r²SCAN+rVV10, 0.35 (39%) in optB88-vdW and 0.16 (18%) in RPBE. On average rev-vdW-DF2 put the 7 from the gas 0.56 eV (77%) too low, the 5 splittings on the surface 0.29 eV (31%) too low and the 3 recombinations 0.28 eV (22%) too high. In rev-vdW-DF2, 29 differences between them of over 0.2 eV (0.87 on average) were 58% off, and 86% had the right sign. So rev-vdW-DF2 missed our pass mark (0.2 eV and 25%, with differences under 50% off and 85% right in sign). RPBE met it. Trends between faces are barely tested. No measured case had a halogen, a precursor or a large ligand, or was on Mo or a silicide.", "A random 162 steps were searched again on PET-MAD alone, about three times as hard and from another seed. In rev-vdW-DF2 its top was over 0.1 eV lower (about 14% of a typical barrier) in 24, and that much higher in 11. Only 10 of the lower ones were converged saddles that lead to the products, and those were at most 0.5 eV lower.", "As a test of the program alone, VASP made r²SCAN+rVV10 single points on the same structures for 1099 steps of smaller fragments without spin. Its barriers differed from our DFT code's by a mean 0.004 eV (0.6% of their mean size), and by at most 0.03."], "outcome": "The top is a saddle that was converged on DFT's forces, with a negative curvature along its mode. DFT relaxations from its two sides gave the structures before and after it. Those could stop at 0.05 eV/Å, so either may be a shelf and no true minimum.", "top_above_the_reactants_eV": {"rev-vdW-DF2": 1.12, "r²SCAN+rVV10": 1.26, "optB88-vdW": 1.17, "RPBE": 1.09, "range": "0.17 eV, 15% of their mean size (0.14 eV without RPBE)"}, "reaction_energy_eV": {"rev-vdW-DF2": 0.39, "r²SCAN+rVV10": 0.39, "optB88-vdW": 0.34, "RPBE": -0.09, "range": "0.48 eV, 159% of their mean size (0.05 eV without RPBE)", "signs": "differ, but only by RPBE's"}, "rates": {"about": "By transition-state theory, at kT/h over the highest in free energy of the top and the two sides, with no tunnelling, diffusion or count of equivalent paths. Where two fragments meet, a constant is per site, and is to be multiplied by both coverages. The adsorbate's atoms vibrate harmonically on a rigid slab, with imaginary modes and those under 50 cm⁻¹ raised to that, which understates the entropy of what is loosely bound.", "°C": [200, 300, 400], "forward": {"rev-vdW-DF2_zero_point_change_to_the_top_eV": -0.07, "rev-vdW-DF2_prefactor_over_the_top_at_300_°C_per_s": "2.8e+13", "log10_rate_constant_per_s": {"rev-vdW-DF2": [2.2, 4.3, 5.7], "r²SCAN+rVV10": [0.7, 3.0, 4.7], "optB88-vdW": [1.7, 3.8, 5.3], "RPBE": [2.5, 4.5, 5.9], "range": [1.8, 1.5, 1.2], "range_without_RPBE": [1.5, 1.3, 1.0]}}, "backward": {"rev-vdW-DF2_zero_point_change_to_the_top_eV": -0.04, "rev-vdW-DF2_prefactor_over_the_top_at_300_°C_per_s": "3.0e+12", "log10_rate_constant_per_s": {"rev-vdW-DF2": [5.1, 6.4, 7.4], "r²SCAN+rVV10": [3.7, 5.3, 6.4], "optB88-vdW": [4.0, 5.5, 6.6], "RPBE": [0.4, 2.5, 4.0], "range": [4.7, 3.9, 3.4], "range_without_RPBE": [1.4, 1.1, 1.0]}}}, "in_rev-vdW-DF2": {"apart": {"cyclo[CH(SiCl2)CHCHCHCH]*": "Si to 1 Ir; C to 1 Si (×2); C to 1 Ir (×2)", "(Cp)*": "C to 1 Ir; C to 1 Si (×2)", "SiCl2*": "Si to 2 Ir"}, "along_the_path": {"before": {"eV_against_the_top_on_the_structures_mesh": -1.11, "parting_Si2–C4_Å": 1.89, "bonded": "Si to 1 Ir; C to 1 Si (×2); C to 1 Ir (×2)"}, "top": {"eV_against_the_top_on_the_structures_mesh": 0.0, "parting_Si2–C4_Å": 2.56, "bonded": "Si to 2 Ir; C to 1 Si (×2); C to 1 Ir (×2)"}, "after": {"eV_against_the_top_on_the_structures_mesh": -0.55, "parting_Si2–C4_Å": 3.38, "bonded": "Si to 2 Ir; C to 1 Si; C to 1 Ir"}}, "at_the_top": {"bonds_to_the_slab_Å": {"Si2–Ir(s)": [2.36, 2.46], "C6–Si(s)": [2.0], "C8–Ir(s)": [2.32], "C10–Ir(s)": [2.44], "C12–Si(s)": [2.13]}, "own_bonds_Å": {"Cl1–Si2": 2.12, "Si2–Cl3": 2.12, "C4–C6": 1.47, "C6–C8": 1.51, "C8–C10": 1.41, "C4–C12": 1.45, "C10–C12": 1.48}, "bader_charge_e": -0.41, "bader_charges_e": {"Cl1": -0.72, "Si2": 1.82, "Cl3": -0.73, "C4": -0.13, "C6": -0.49, "C8": -0.1, "C10": -0.09, "C12": -0.36}, "work_function_eV": {"clean": 4.95, "with_it": 4.67}, "d_band_centre_of_the_bonded_atoms_when_clean_eV": -2.12, "largest_move_of_a_slab_atom_Å": 0.24, "wavenumbers_cm-1": "322i 48 88 109 125 136 144 158 187 234 240 279 315 465 473 533 600 681 742 764 785 814 887 898 912 932 953 1025 1046 1208 1231 1281 1321 1373 3012 3063 3085 3106 3119", "structure_Å": "Cl1 0.00 0.00 2.57; Si2 1.32 0.99 1.25; Cl3 1.90 2.71 2.35; C4 3.15 -0.31 2.47; H5 2.64 0.23 3.27; C6 4.50 0.04 2.03; H7 5.10 0.65 2.72; C8 5.09 -1.27 1.56; H9 6.17 -1.44 1.51; C10 4.13 -2.29 1.70; H11 4.33 -3.36 1.66; C12 2.86 -1.70 2.19; H13 2.17 -2.27 2.81; Ir(s) 2.31 0.40 -0.80; Ir(s) -0.28 1.44 -0.56; Si(s) 4.55 0.82 0.18; Ir(s) 4.37 -1.58 -0.62; Si(s) 2.09 -1.86 0.21"}}, "run_times": ["a search for a fragment's poses with the learned potential PET-MAD (109 atoms): 644 s on 16 vCPUs (AMD EPYC).", "a search for a step's saddles with the learned potential PET-MAD (109 atoms): 1,768 s on 16 vCPUs (Intel Xeon).", "rev-vdW-DF2 search for a saddle and its ends in our DFT code, with the learned potential PET-MAD choosing the steps, 2 runs (109 atoms): 486 to 2,103 s each on 16 vCPUs (AMD EPYC, Intel Xeon).", "rev-vdW-DF2 relaxation of a slab in our DFT code (96 atoms): 55 s on 16 vCPUs (AMD EPYC).", "rev-vdW-DF2 single point on a slab in our DFT code, with a search for lower electronic states, 3 runs (96 to 109 atoms): 29 to 922 s each on 16 vCPUs (AMD EPYC, Intel Xeon).", "r²SCAN+rVV10 single point on a slab in our DFT code, with a search for lower electronic states, 2 runs (96 to 109 atoms): 116 to 148 s each on 16 vCPUs (AMD EPYC).", "optB88-vdW single point on a slab in our DFT code, with a search for lower electronic states, 2 runs (96 to 109 atoms): 31 to 40 s each on 16 vCPUs (AMD EPYC).", "RPBE single point on a slab in our DFT code, with a search for lower electronic states, 2 runs (96 to 109 atoms): 21 to 39 s each on 16 vCPUs (AMD EPYC).", "searches for saddles and their ends with a learned potential, and not DFT (109 atoms): 7 s on one shared H100.", "rev-vdW-DF2 force constants of an adsorbate by finite differences in our DFT code, 3 runs (109 atoms): 541 to 1,123 s each on 16 vCPUs (AMD EPYC, Intel Xeon)."]}